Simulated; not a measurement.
{"formula": "LiBS2O8", "space_group": "Pc", "property": "electric field gradients and quadrupole couplings", "method": {"name": "r²SCAN", "program": "dft", "known_error": "In our tests on 74 crystals, 83 quadrupole couplings of various elements lay typically 10% from the measured ones, and within 25% four times in five, though small ones can be far off."}, "notes": ["The gradients are for atoms at rest. Vzz is the tensor's principal value of largest size. A coupling is the size of eQVzz/h, for the isotope's tabulated quadrupole moment Q (Stone, IAEA, INDC(NDS)-0833, 2021). A site's number counts its element's sites in the structure's order.", "The remaining notes are on the crystal's structure and ground state.", "The gap in r²SCAN is typically 20 to 30% too narrow, by our tests."], "caution": "Some of these results are doubtful; see the notes after them.", "values": {"sites": {"Li1": {"Vzz_1e21_V_per_m2": 0.043, "asymmetry": 0.18, "isotope": "7Li", "quadrupole_coupling_size_MHz": 0.042, "highest_NQR_line_MHz": 0.021}, "Li2": {"Vzz_1e21_V_per_m2": 0.05, "asymmetry": 0.98, "isotope": "7Li", "quadrupole_coupling_size_MHz": 0.048, "highest_NQR_line_MHz": 0.028}, "B1": {"Vzz_1e21_V_per_m2": 0.144, "asymmetry": 0.84, "Vzz_axis": "at 48° to its shortest bond (to O)", "isotope": "11B", "quadrupole_coupling_size_MHz": 0.141, "highest_NQR_line_MHz": 0.079}, "B2": {"Vzz_1e21_V_per_m2": 0.093, "asymmetry": 0.65, "Vzz_axis": "at 32° to its shortest bond (to O)", "isotope": "11B", "quadrupole_coupling_size_MHz": 0.092, "highest_NQR_line_MHz": 0.049}, "S1": {"Vzz_1e21_V_per_m2": -5.96, "asymmetry": 0.3, "isotope": "33S", "quadrupole_coupling_size_MHz": 10.0, "highest_NQR_line_MHz": 5.07}, "S2": {"Vzz_1e21_V_per_m2": -5.48, "asymmetry": 0.27, "isotope": "33S", "quadrupole_coupling_size_MHz": 9.19, "highest_NQR_line_MHz": 4.65}, "S3": {"Vzz_1e21_V_per_m2": -5.83, "asymmetry": 0.64, "isotope": "33S", "quadrupole_coupling_size_MHz": 9.78, "highest_NQR_line_MHz": 5.21}, "S4": {"Vzz_1e21_V_per_m2": -5.84, "asymmetry": 0.51, "isotope": "33S", "quadrupole_coupling_size_MHz": 9.8, "highest_NQR_line_MHz": 5.11}, "O1": {"Vzz_1e21_V_per_m2": 16.4, "asymmetry": 0.35, "isotope": "17O", "quadrupole_coupling_size_MHz": 10.1, "highest_NQR_line_MHz": 2.97}, "O2": {"Vzz_1e21_V_per_m2": 12.8, "asymmetry": 0.14, "isotope": "17O", "quadrupole_coupling_size_MHz": 7.93, "highest_NQR_line_MHz": 2.37}, "O3": {"Vzz_1e21_V_per_m2": 12.9, "asymmetry": 0.09, "isotope": "17O", "quadrupole_coupling_size_MHz": 7.98, "highest_NQR_line_MHz": 2.39}, "O4": {"Vzz_1e21_V_per_m2": 16.0, "asymmetry": 0.49, "isotope": "17O", "quadrupole_coupling_size_MHz": 9.91, "highest_NQR_line_MHz": 2.85}, "O5": {"Vzz_1e21_V_per_m2": 16.4, "asymmetry": 0.39, "isotope": "17O", "quadrupole_coupling_size_MHz": 10.1, "highest_NQR_line_MHz": 2.96}, "O6": {"Vzz_1e21_V_per_m2": 12.8, "asymmetry": 0.09, "isotope": "17O", "quadrupole_coupling_size_MHz": 7.94, "highest_NQR_line_MHz": 2.38}, "O7": {"Vzz_1e21_V_per_m2": 12.8, "asymmetry": 0.14, "isotope": "17O", "quadrupole_coupling_size_MHz": 7.93, "highest_NQR_line_MHz": 2.37}, "O8": {"Vzz_1e21_V_per_m2": 16.2, "asymmetry": 0.46, "isotope": "17O", "quadrupole_coupling_size_MHz": 10.1, "highest_NQR_line_MHz": 2.9}, "O9": {"Vzz_1e21_V_per_m2": 16.5, "asymmetry": 0.35, "isotope": "17O", "quadrupole_coupling_size_MHz": 10.2, "highest_NQR_line_MHz": 2.99}, "O10": {"Vzz_1e21_V_per_m2": 12.9, "asymmetry": 0.15, "isotope": "17O", "quadrupole_coupling_size_MHz": 7.96, "highest_NQR_line_MHz": 2.38}, "O11": {"Vzz_1e21_V_per_m2": 12.8, "asymmetry": 0.12, "isotope": "17O", "quadrupole_coupling_size_MHz": 7.95, "highest_NQR_line_MHz": 2.38}, "O12": {"Vzz_1e21_V_per_m2": 16.3, "asymmetry": 0.37, "isotope": "17O", "quadrupole_coupling_size_MHz": 10.1, "highest_NQR_line_MHz": 2.95}, "O13": {"Vzz_1e21_V_per_m2": 12.7, "asymmetry": 0.06, "isotope": "17O", "quadrupole_coupling_size_MHz": 7.86, "highest_NQR_line_MHz": 2.36}, "O14": {"Vzz_1e21_V_per_m2": 16.2, "asymmetry": 0.41, "isotope": "17O", "quadrupole_coupling_size_MHz": 10.0, "highest_NQR_line_MHz": 2.91}, "O15": {"Vzz_1e21_V_per_m2": 16.5, "asymmetry": 0.44, "isotope": "17O", "quadrupole_coupling_size_MHz": 10.2, "highest_NQR_line_MHz": 2.96}, "O16": {"Vzz_1e21_V_per_m2": 12.8, "asymmetry": 0.08, "isotope": "17O", "quadrupole_coupling_size_MHz": 7.94, "highest_NQR_line_MHz": 2.38}}}, "structure": {"cell": {"a": 7.663, "b": 9.401, "c": 8.484, "beta": 92.72}, "sites": [["Li", "2a", 0, 0.1244, 0], ["Li", "2a", 0.4849, 0.3319, 0.8343], ["B", "2a", 0.4963, 0.1469, 0.3625], ["B", "2a", 0.9812, 0.3981, 0.4844], ["S", "2a", 0.3356, 0.3768, 0.4791], ["S", "2a", 0.4091, 0.0576, 0.0633], ["S", "2a", 0.8484, 0.1612, 0.345], ["S", "2a", 0.8825, 0.3887, 0.787], ["O", "2a", 0.1537, 0.4283, 0.4249], ["O", "2a", 0.2267, 0.0334, 0.0269], ["O", "2a", 0.337, 0.3234, 0.6378], ["O", "2a", 0.3569, 0.2535, 0.3618], ["O", "2a", 0.447, 0.0417, 0.241], ["O", "2a", 0.4553, 0.4888, 0.4472], ["O", "2a", 0.4813, 0.1877, 0.0062], ["O", "2a", 0.5162, 0.0706, 0.5121], ["O", "2a", 0.6611, 0.2197, 0.3347], ["O", "2a", 0.7122, 0.3375, 0.738], ["O", "2a", 0.8501, 0.0149, 0.3923], ["O", "2a", 0.8539, 0.4764, 0.3837], ["O", "2a", 0.9271, 0.1965, 0.2002], ["O", "2a", 0.9371, 0.2459, 0.4815], ["O", "2a", 0.9779, 0.4489, 0.647], ["O", "2a", 0.9967, 0.2917, 0.8718]], "relaxed_in": "r²SCAN", "starting_structure": "a calculated one from the Materials Project"}, "ground_state": {"method": "r²SCAN", "program": "dft", "energy_above_hull_meV_per_atom": 0, "magnetic_order": "none"}, "notes_on_the_results": {"notes": ["By Löwdin's projections, B1's p orbital along the axis of Vzz holds 0.57 electrons, and the two across it 0.57 each on average; B2's p orbital along the axis of Vzz holds 0.56 electrons, and the two across it 0.57 each on average. These counts move charge from anions to cations, so they compare only between sites with like neighbours, and to about 0.03 electron. In our tests an imbalance of under 0.2 electron followed the gradient poorly.", "Where the asymmetry is near 1, Vzz's sign and axis say little."]}, "run_times": {"this_property": ["r²SCAN single point with electric field gradients (48 atoms, 72 k-points): 36 s on 16 vCPUs (AMD EPYC).", "r²SCAN single point (48 atoms, 72 k-points): 46 s on 16 vCPUs (AMD EPYC).", "Together these used 22 vCPU-minutes."]}}